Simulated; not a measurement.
{"formula": "ZrCr2", "space_group": "I4_1/amd", "property": "optical response and colour of a metal", "method": {"name": "r²SCAN", "program": "dft", "known_error": "In our tests on 21 metals, its reflectance near 633 nm missed the measured one by 4 percentage points in the median, but by 19 to 28 in copper, TiN and AuAl₂, and in an earlier test by 38 in VN."}, "notes": ["The spectrum is that of independent particles, without local fields or spin–orbit coupling. The free electrons' damping isn't calculated, but taken as 0.1 eV. The transitions between bands are smeared by 0.1 eV, and their lifetimes, which would smooth peaks and dips, are left out.", "A reflectance is a flat surface's at normal incidence, and the colour is that of its mirror reflection in daylight. They and ε are means over polarisations. The film is free-standing and has that mean ε, and the sunlight is AM1.5G. The sphere is far smaller than the wavelength, and a value for a range is a mean over photon energy.", "These are the figures of the magnetic order that is given, and can change much with that order. The plasma energy and colour can be far off if the moments are false.", "The lowest plasmon is taken as the first energy at which ε₁ rises through zero with an ε₂ under 2, or under 5 if that zero is sharp. The strongest peak of energy loss can lie far higher. Over 8 eV ε₁ often grazes zero, so the plasmon can be many eV wide, and another zero could have counted. Its energy hasn't been tested against measurement.", "The remaining notes are on the crystal's structure and ground state.", "r²SCAN puts the magnetic metals Cr, Fe and Co too low in energy beside many of their compounds, so one that has been made can seem unstable, most of all where that element is among its competing phases.", "r²SCAN can give a metal moments that are too large, or that the real one lacks, and can choose the wrong order.", "r²SCAN's large moments on Cr made several metals' volumes over 5% too large in our tests."], "caution": "The crystal's structure or ground state is in some doubt; see the notes after the results.", "values": {"unscreened_plasma_energy_of_free_electrons_eV": 2.74, "least_unscreened_plasma_energy_over_polarisations_eV": 2.66, "polarisation_of_plasmon_and_onset": "none, as they are those of the mean ε", "lowest_plasmon_eV": 9.08, "interband_onset_eV": null, "reflectance_percent": {"450 nm": 52, "550 nm": 56, "633 nm": 57, "650 nm": 56}, "permittivity_at_633_nm": {"ε1": 2.1, "ε2": 26}, "interband_ε2": {"0.5 eV": 56, "0.75 eV": 59, "1 eV": 44, "1.25 eV": 31, "1.5 eV": 27, "2 eV": 25, "3 eV": 16, "5 eV": 10}, "colour_CIELAB": {"L*": 80, "a*": -2, "b*": 4, "C*": 4}, "sunlight_absorbed_by_an_opaque_piece_percent": 42, "daylight_through_a_10_nm_film_percent": 18, "width_of_hyperbolic_range_eV": 0.0, "absorption_of_a_small_sphere_in_water_um2_per_um3": {"400 to 700 nm": 13, "700 to 1350 nm": 4.4}, "mean_interband_ε2_from_800_to_2500_nm": 43}, "structure": {"origin_choice": 2, "cell": {"a": 5.372, "c": 6.942}, "sites": [["Zr", "4a", 0, 0.75, 0.125], ["Cr", "8d", 0, 0, 0.5]], "relaxed_in": "r²SCAN", "starting_structure": "a measured one from the Crystallography Open Database"}, "ground_state": {"method": "r²SCAN", "program": "dft", "energy_above_hull_meV_per_atom": 119, "magnetic_order": "antiferromagnetic"}, "notes_on_the_results": {"notes": ["The free electrons' plasma energy is 2.74 eV (2.7 across c and 2.9 along c). The mean ε₁ first rises through zero at 0.40 eV, but with an ε₂ of 77 that is too damped to count as a plasmon. The lowest zero that is sharp, or has little loss, is the plasmon at 9.08 eV.", "The mean ε₂ of the transitions between bands is already over 1 at 0.3 eV, the lowest energy that is looked at, so no onset is given. A clear window, in which it stays under 1 just above the plasmon, is looked for only where the plasmon lies under 5 eV.", "At 633 nm, depending on the polarisation, it reflects 55% across c and 60% along c, a contrast of 5 points.", "The absorption of a small sphere of it in water has no strong, clear peak between 0.5 and 5 eV, but rises to 50 μm² per μm³ by 5 eV. The sphere's plasmon needs ε₁ near −3.5 and a small ε₂.", "From 3.00 eV to 3.40 eV, ε₁ is negative for one polarisation and positive for another, and that is the widest of several such stretches. But to count as hyperbolic it has to be larger in size than ε₂ in both, and no such range is 0.05 eV wide. Within that stretch it comes nearest at 3.20 eV, where ε is −1.4 + 16i across c and 1.6 + 18i along c.", "The remaining notes are on the crystal's structure and ground state.", "Its volume ends 7% larger than in the measured structure from which it began, which is beyond the usual error.", "The crystal's relaxation began in space group Fd-3m with 6 atoms in the primitive cell, and didn't keep that symmetry."]}, "run_times": {"this_property": ["r²SCAN single point with independent-particle optics (6 atoms, 10×10×10 k-mesh, 61 empty bands, spin-polarised): 8.4 min on 16 vCPUs (Intel Xeon)."]}}